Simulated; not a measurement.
{"formula": "Na2CeSnSe4", "space_group": "P2/m", "property": "band gap", "method": {"name": "HSE06, without phonons or spin–orbit coupling", "program": "dft", "known_error": "In our tests HSE06 left no gap in two magnets that are measured to have one of about 1 eV or more."}, "notes": ["The calculation keeps the crystal's symmetry, so it could miss a gap that needs orbitals or charges to order, or atoms to pair.", "The remaining notes are on the crystal's structure and ground state.", "r²SCAN leaves the 4f electron of trivalent Ce at the Fermi level, which can make an insulator a metal. A partly filled 4f shell has several states in r²SCAN, and a calculation can end in one that is up to 0.1 eV per atom above the lowest.", "r²SCAN+rVV10 can give a metal moments that are too large, or that the real one lacks, and can choose the wrong order."], "caution": "Some of these results are doubtful; see the notes after them.", "values": {"band_gap_eV": 0.0, "sizes_of_the_largest_moments_within_atomic_spheres_μB": {"Ce": 1.0}}, "structure": {"cell": {"a": 7.273, "b": 4.171, "c": 7.288, "beta": 109.19}, "sites": [["Na", "1a", 0, 0, 0], ["Na", "1f", 0, 0.5, 0.5], ["Ce", "1e", 0.5, 0.5, 0], ["Sn", "1g", 0.5, 0, 0.5], ["Se", "2m", 0.2625, 0, 0.7498], ["Se", "2n", 0.2639, 0.5, 0.2569]], "relaxed_in": "r²SCAN+rVV10", "starting_structure": "a calculated one from the Alexandria database"}, "ground_state": {"method": "r²SCAN+rVV10", "program": "dft", "energy_above_hull_meV_per_atom": 30, "band_gap_eV": 0.0, "band_gap_with_spin_orbit_eV": 0.0, "magnetic_order": "ferromagnetic", "kind_of_order_is_decided_in_this_method": false}, "notes_on_the_results": {"notes": ["Neither spin has a gap at the Fermi level in HSE06.", "HSE06's state is the lower of two that were found with the d or f orbitals filled differently, by 13 meV per atom.", "HSE06's run for the gap ends with other moments than the ground state's: the net moment per formula unit goes from 0.76 to 1.40 μB.", "The remaining notes are on the crystal's structure and ground state.", "The magnetic order is undecided, since the lowest states are too close to rank with confidence."]}, "run_times": {"this_property": ["HSE06 single point with band energies, 2 runs (8 atoms, 80 k-points, bands at 11 k-points, spin-polarised): 4.1 to 31 min each on 16 vCPUs.", "PBEsol+U single point, 2 runs (8 atoms, 12 k-points, spin-polarised): 14 s to 1.7 min each on 4 vCPUs (Intel Xeon).", "PBEsol+U search for the lowest filling of the orbitals (8 atoms, 12 k-points, spin-polarised, light settings): 41 s on 4 vCPUs (Intel Xeon).", "Together these used 9.5 vCPU-hours."]}}